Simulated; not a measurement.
{"formula": "Mg2HfTiRh4", "space_group": "P4/mmm", "property": "relaxed structure and formation energy", "method": {"name": "r²SCAN", "program": "dft", "known_error": "On alloys and other crystals with few anions or none in our tests, it missed measured formation enthalpies by 0.05 eV per atom and volumes by 1.5% on average. Its competing phases and elements may have used any of our builds. Put on one zero, their energies agreed within 0.13 meV per atom in nine of ten, but about one magnetic run in fifty ended in another state."}, "notes": ["A learned potential took the relaxation's first steps, and DFT finished it. No distortion of lower symmetry was looked for, except any that an order of spins or orbitals brings, so the crystal may be unstable against one.", "The values with spin–orbit coupling rest on a further run, with no atom moved. All the others leave it out.", "The hull is built from a list of measured and predicted phases of these elements, in the same method. Most of those were relaxed by a learned potential and then loosely by DFT, which in a few left the potential's cell as it was.", "In our tests the cohesive energies of 22 transition metals missed by 0.4 eV per atom on average, and a compound carries its elements' errors in proportion.", "The states at the Fermi level are averaged over about 0.1 eV.", "A label such as Mg1 counts that element's sites, in the structure's order.", "Our list of phases has no other structure of this formula, so none was compared."], "values": {"formation_energy_eV_per_atom": -0.861, "energy_above_hull_meV_per_atom": 11, "cohesive_energy_eV_per_atom": 5.39, "band_gap_eV": 0.0, "states_at_fermi_level_per_eV_per_atom": 0.18, "unenhanced_sommerfeld_coefficient_mJ_per_K2_per_mol_of_atoms": 0.42, "density_g_per_cm3": 9.4, "volume_Å3_per_atom": 15.16, "magnetic_order": "none", "formation_energy_with_spin_orbit_eV_per_atom": -0.861, "band_gap_with_spin_orbit_eV": 0.0, "states_at_fermi_level_with_spin_orbit_per_eV_per_atom": 0.18, "dimensions_of_bonding": 3, "is_polar": false, "nearest_neighbours_Å": {"Mg–Rh": 2.67, "Ti–Rh": 2.67, "Hf–Rh": 2.73}, "neighbours": {"Mg1": "8 Rh at 2.67 Å, 4 Ti at 3.12 Å and 2 Hf at 3.12 Å", "Mg2": "8 Rh at 2.73 Å, 4 Hf at 3.12 Å and 2 Ti at 3.12 Å", "Hf": "8 Rh at 2.73 Å and 6 Mg at 3.12 Å", "Ti": "8 Rh at 2.67 Å and 6 Mg at 3.12 Å", "Rh": "4 Mg (2 at 2.67 and 2 at 2.73 Å), 2 Ti at 2.67 Å, 2 Hf at 2.73 Å and 5 Rh (1 at 3.03 and 4 at 3.12 Å)"}, "lowest_mixture_of_other_formulas": [{"formula": "MgHfRh2", "space_group": "Fm-3m", "share_of_atoms": 0.5, "formation_energy_eV_per_atom": -0.906, "structure_is_from": "the Materials Project"}, {"formula": "MgTiRh2", "space_group": "P4/mmm", "share_of_atoms": 0.5, "formation_energy_eV_per_atom": -0.838, "structure_is_from": "OQMD"}], "energy_above_that_mixture_meV_per_atom": 11}, "structure": {"cell": {"a": 4.407, "c": 6.246}, "sites": [["Mg", "1a", 0, 0, 0], ["Mg", "1d", 0.5, 0.5, 0.5], ["Hf", "1b", 0, 0, 0.5], ["Ti", "1c", 0.5, 0.5, 0], ["Rh", "4i", 0, 0.5, 0.2424]], "relaxed_in": "r²SCAN", "before_relaxation": {"source": "a calculated one from the Open Quantum Materials Database", "space_group": "P4/mmm", "cell": {"a": 4.419, "c": 6.265}, "sites": [["Mg", "1a", 0, 0, 0], ["Mg", "1d", 0.5, 0.5, 0.5], ["Hf", "1b", 0, 0, 0.5], ["Ti", "1c", 0.5, 0.5, 0], ["Rh", "4i", 0, 0.5, 0.2417]]}}, "notes_on_the_results": {"notes": ["The formation energy is relative to hcp Mg, hcp Hf, ω-Ti (lower in r²SCAN than its usual form) and fcc Rh.", "No lower state came from starting with parallel or opposed spins.", "Its electrons could fill whole bands, but these overlap the next by at least 0.70 eV."]}, "run_times": {"relaxation_and_ground_state": ["The learned potential PET-MAD, first guess at the structure, which DFT may not use (8 atoms): 19 s on 4 vCPUs (AMD EPYC).", "r²SCAN single point, 9 runs: from 8 s (8 atoms, 256 k-points, light settings) to 24 s (16 atoms, 128 k-points, spin-polarised, light settings) on 4 vCPUs (AMD EPYC), summing to 2.2 min.", "r²SCAN single point (16 atoms, 128 k-points, spin-polarised, light settings): 10 s on 16 vCPUs (AMD EPYC).", "r²SCAN relaxation (8 atoms, 294 k-points, 4 steps): 15 s on 4 vCPUs (AMD EPYC).", "r²SCAN single point with band energies, 3 runs (8 atoms, 392 k-points): from 10 s (bands at 14 k-points) to 15 s (bands at 186 k-points) on 4 vCPUs (AMD EPYC), summing to 38 s.", "r²SCAN single point with band energies (8 atoms, 392 k-points, bands at 559 k-points): 10 s on 16 vCPUs (AMD EPYC).", "r²SCAN single point with density of states (8 atoms, 245 k-points, 1,960-point k-mesh for the density of states): 13 s on 4 vCPUs (AMD EPYC).", "r²SCAN+SOC single point with density of states (8 atoms, 245 k-points, 1,960-point k-mesh for the density of states): 17 s on 16 vCPUs (AMD EPYC).", "Together these used 24 vCPU-minutes."]}}